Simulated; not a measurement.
{"formula": "Ti2Mn4Ga3C3", "space_group": "C2/c", "property": "Bader charges", "method": {"name": "r²SCAN, with Bader's analysis of the density", "program": "our DFT code", "known_error": "In our tests on over 100 crystals, our DFT code's and VASP's mean charges of an element differed by 0.01 e in the median, and by about 0.3 e at most, in perchlorates, where our DFT code's match a calculation with all the electrons."}, "notes": ["A Bader charge is not an oxidation state: in a salt it's usually smaller, and in an alloy it also counts how the atoms share the space.", "Our own script averages the atoms' charges, and gives any maximum of the density on a bond between two like atoms of a non-metal or metalloid to those atoms.", "Electrons between the atoms, as in an electride, count as an atom's unless the density has a maximum there.", "The remaining notes are on the crystal's structure and ground state.", "r²SCAN can give a metal moments that are too large, or that the real one lacks, and can choose the wrong order."], "values": {"mean_charges_e": {"Ti": 1.54, "Mn": 0.79, "Ga": -0.51, "C": -1.58}, "mean_basin_volumes_Å3": {"Ti": 9.4, "Mn": 10.2, "Ga": 17.6, "C": 10.6}}, "structure": {"cell": {"a": 8.903, "b": 5.121, "c": 12.998, "beta": 103.2}, "sites": [["Ti", "8f", 0.0507, 0.0829, 0.904], ["Mn", "8f", 0.1115, 0.415, 0.0833], ["Mn", "8f", 0.2228, 0.4179, 0.4167], ["Ga", "4e", 0, 0.5342, 0.25], ["Ga", "8f", 0.1916, 0.1077, 0.2506], ["C", "4c", 0.25, 0.25, 0], ["C", "8f", 0.0839, 0.2515, 0.5]], "relaxed_in": "r²SCAN", "starting_structure": "a calculated one from the Open Quantum Materials Database"}, "ground_state": {"method": "r²SCAN", "program": "our DFT code", "energy_above_hull_meV_per_atom": 78, "magnetic_order": "ferromagnetic"}, "run_times": {"this_property": ["Our DFT code, r²SCAN single point with Bader charges (24 atoms, 300 k-points, spin-polarised): 68 s on 16 vCPUs (AMD EPYC)."]}}